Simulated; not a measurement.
{"formula": "Ca3Zn9Al2", "space_group": "Immm", "property": "Bader charges", "method": {"name": "r²SCAN, with Bader's analysis of the density", "program": "our DFT code", "known_error": "In our tests on over 100 crystals, our DFT code's and VASP's mean charges of an element differed by 0.01 e in the median, and by about 0.3 e at most, in perchlorates, where our DFT code's match a calculation with all the electrons."}, "notes": ["Sites are numbered by element in the order of the structure's list, and are given only where an element's atoms differ by 0.05 e or more.", "A Bader charge is not an oxidation state: in a salt it's usually smaller, and in an alloy it also counts how the atoms share the space.", "Our own script averages the atoms' charges, and gives any maximum of the density on a bond between two like atoms of a non-metal or metalloid to those atoms.", "Electrons between the atoms, as in an electride, count as an atom's unless the density has a maximum there."], "structure": {"cell": {"a": 4.305, "b": 9.193, "c": 12.926}, "sites": [["Ca", "2a", 0, 0, 0], ["Ca", "4i", 0, 0, 0.2954], ["Zn", "2d", 0.5, 0, 0.5], ["Zn", "8l", 0, 0.2821, 0.1324], ["Zn", "8l", 0, 0.3587, 0.3355], ["Al", "4h", 0, 0.1935, 0.5]], "relaxed_in": "r²SCAN", "starting_structure": "a calculated one from the Alexandria database"}, "values": {"mean_charges_e": {"Ca": 1.35, "Zn": -0.58, "Al": 0.56}, "charges_of_unlike_sites_e": {"Ca1": 1.4, "Ca2": 1.33, "Zn1": -0.6, "Zn2": -0.53, "Zn3": -0.62}, "mean_basin_volumes_Å3": {"Ca": 13.8, "Zn": 20.3, "Al": 15.7}}, "ground_state": {"method": "r²SCAN", "program": "our DFT code", "energy_above_hull_meV_per_atom": 18, "magnetic_order": "none"}, "run_times": {"this_property": ["Our DFT code, r²SCAN single point with Bader charges (14 atoms, 400 k-points): 17 s on 16 vCPUs (AMD EPYC)."]}}